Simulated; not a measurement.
{"formula": "Be2SiO4", "space_group": "R-3", "property": "the electronic and static permittivities, Born charges and optical vibrations at Γ", "method": {"name": "the dielectric response, starting from the crystal as relaxed in PBE+D3", "program": "our DFT code", "run_in": "PBE+D3", "as_run": ["Our DFT code calculated the response to a field and the vibrations at Γ by perturbation theory in PBE+D3, for the relaxed crystal."], "by_quantity": ["birefringence: PBE+D3, of the electrons alone, at long wavelengths; in size", "refractive index: PBE+D3, of the electrons alone, at long wavelengths"], "in_general": "Perturbation theory gives the electronic permittivity and, except in most magnets, the Born charges. Where it can't take the ground state's functional, another stands in. Harmonic vibrations give the ions' part. Against measurements, r²SCAN's electronic permittivity was typically 5% off (HSE06's 2%), at worst 31% high or 66% low, and the top frequency 3%. Across 120 crystals, r²SCAN's static permittivity was typically 4% off below 20, and 21% above. Our DFT code gives the electrons' response and force constants. A repeat uses VASP. Our own scripts take slopes where runs give only forces or Berry phases, impose symmetry and sum rules, find the modes, and apply Gonze and Lee's formulas."}, "notes": ["Our DFT code calculated the response to a field and the vibrations at Γ by perturbation theory in PBE+D3, for the relaxed crystal."], "values": {"electronic_permittivity": 2.88, "static_permittivity": 6.2, "refractive_index": 1.696, "birefringence": 0.016, "lowest_optical_vibration_at_Γ_in_cm⁻¹": 153, "highest_vibration_at_Γ_without_the_longitudinal_shift_in_cm⁻¹": 1005, "highest_vibration_at_Γ_with_the_longitudinal_shift_in_cm⁻¹": 1094}, "structure": {"cell": {"a": 12.494, "c": 8.265}, "sites": [["Be", "18f", 0.0159, 0.2101, 0.4156], ["Be", "18f", 0.0177, 0.2119, 0.0844], ["Si", "18f", 0.0162, 0.2117, 0.7499], ["O", "18f", 0.0004, 0.6676, 0.5834], ["O", "18f", 0.087, 0.2087, 0.5841], ["O", "18f", 0.0877, 0.2093, 0.2497], ["O", "18f", 0.0882, 0.2099, 0.9159]], "relaxed_in": "PBE+D3", "starting_structure": "a measured one from the Crystallography Open Database"}, "notes_on_the_results": {"notes": ["Electronic permittivity ε∞, with the ions held: 2.86 in the plane of a and b and 2.91 along c, with a mean of 2.88. Well below the gap and above the vibrations, the mean gives a refractive index of 1.696, and the birefringence is 0.016, with the higher index for a field along c.", "Born charges in e, as means over directions, with their range over an element's sites: Be +1.92 to +1.93, Si +3.20, O −1.76 to −1.75.", "Static permittivity, with the ions free and the cell held: 6.13 in the plane of a and b and 6.24 along c, with a mean of 6.17. Of the 3.29 that the ions add to the mean, 0.63 comes from the vibration at 688 cm⁻¹ (kinetic energy 54% Be and 45% O), 0.43 from that at 723 cm⁻¹ (63% Be and 36% O) and 0.37 from that at 403 cm⁻¹ (80% O and 11% Si). The lowest vibration that adds 0.1 or more is at 332 cm⁻¹ (94% O), and adds 0.17. The polar vibrations' mean frequency, weighted by what each adds and taken over inverse squares, is 593 cm⁻¹.", "Optical vibrations at Γ, without the longitudinal shift, run from 153 to 1005 cm⁻¹, and number 123. The lowest one's kinetic energy is 72% O and 19% Si, and the highest one's 59% O, 29% Si and 13% Be. With the field that a long polar wave brings, the highest frequency in any direction is 1094 cm⁻¹, and that vibration's kinetic energy is 51% O, 25% Be and 24% Si."]}, "run_times": {"this_calculation": ["Our DFT code, PBE+D3 DFPT Γ-point phonons, permittivity and Born charges with their ground state (42 atoms, 3×3×3 k-mesh): 2.9 min on 16 vCPUs (AMD EPYC)."]}}